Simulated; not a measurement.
{"formula": "Tl3TiF6", "space_group": "Immm", "property": "electronic permittivity and Born charges", "method": {"name": "HSE06 perturbation theory, with the ions held, on the structure from r²SCAN+U (U = 1.4 eV on Ti), in its magnetic order", "program": "dft", "known_error": "In our tests of HSE06 on 15 magnetic insulators, beside four in which it gave no value or didn't finish, the electronic permittivity was typically 6% from the measured one, and no crystal's mean error was much over 10%, except in two compounds of Eu, whose values were 20 and 51% too high."}, "notes": ["The indices and the reflectance, at normal incidence, hold well below the gap and above the vibrations, and the polarisability is by Clausius and Mossotti's relation. A single permittivity is a mean over directions, and the single index and the reflectance follow from the mean electronic permittivity. The principal indices are listed lowest first, and the birefringence is their spread.", "Tensors have x along a and y in the plane of a and b, and a Born tensor is that of the atom at its site's listed position, with a row for each direction of the field. An element's sites are numbered in the structure's order.", "The values leave out spin–orbit coupling.", "The remaining notes are on the crystal's structure and ground state.", "In our tests on five chlorides and bromides, the gap in r²SCAN with a U was up to 1.5 eV too narrow. We have tested no fluoride, whose gap may be several eV too narrow.", "With spin–orbit coupling a gap in r²SCAN+U is usually too narrow, so it needn't be nearer the real one than the gap without.", "r²SCAN+U can choose the wrong magnetic order, or give one to a crystal that really has none.", "A U can give moments to a compound with one d electron that really has none, as it does the metal SrVO₃, and VO₂, whose ions really pair.", "With a U, an order of the d orbitals can distort a crystal far more than it really does."], "caution": "Some of these results are doubtful; see the notes after them.", "values": {"electronic_permittivity": 2.92, "refractive_index": 1.71, "principal_refractive_indices": [1.667, 1.724, 1.733], "birefringence": 0.066, "reflectance_below_the_gap": 0.068, "electronic_polarisability_Å3_per_formula_unit": 18.3, "electronic_permittivity_tensor": [[3.0, 0, 0], [0, 2.78, 0], [0, 0, 2.97]], "born_charges_e": [{"site": "Tl1", "mean": 1.77, "tensor": [[1.16, 0, 0], [0, 2.25, 0], [0, 0, 1.88]]}, {"site": "Tl2", "mean": 1.64, "tensor": [[1.9, 0, 0], [0, 1.33, 0], [0, 0, 1.69]]}, {"site": "Ti", "mean": 3.72, "tensor": [[4.49, 0, 0], [0, 3.13, 0], [0, 0, 3.55]]}, {"site": "F1", "mean": -1.46, "tensor": [[-1.39, 0, 0], [0, -0.73, 0], [0, 0, -2.26]]}, {"site": "F2", "mean": -1.46, "tensor": [[-1.67, -0.58, 0], [-0.47, -1.64, 0], [0, 0, -1.07]]}]}, "structure": {"cell": {"a": 5.97, "b": 7.056, "c": 9.308}, "sites": [["Tl", "2a", 0, 0, 0], ["Tl", "4j", 0.5, 0, 0.2869], ["Ti", "2c", 0.5, 0.5, 0], ["F", "4i", 0, 0, 0.2856], ["F", "8n", 0.2518, 0.3158, 0]], "relaxed_in": "r²SCAN+U (U = 1.4 eV on Ti)", "starting_structure": "a calculated one from the Materials Project"}, "ground_state": {"method": "r²SCAN+U", "program": "dft", "energy_above_hull_meV_per_atom": 51, "magnetic_order": "ferromagnetic", "kind_of_order_is_decided_in_this_method": false}, "notes_on_the_results": {"notes": ["Where the gap without exact exchange is narrow or closed, as it is here, HSE06's electronic permittivity can be far off.", "The structure's stability wasn't tested in HSE06. In r²SCAN+U a vibration at Γ is imaginary, at 120i cm⁻¹.", "The remaining notes are on the crystal's structure and ground state.", "The crystal's relaxation began in space group Fm-3m with 10 atoms in the primitive cell, and didn't keep that symmetry.", "Another structure of this formula, one from the Materials Project in space group Immm too but with its atoms arranged differently, lies 6 meV per atom below the crystal.", "The magnetic order is undecided, since the lowest states are too close to rank with confidence."]}, "run_times": {"this_property": ["HSE06 single point (10 atoms, 45 k-points, spin-polarised): 94 s on 16 vCPUs (AMD EPYC).", "HSE06 DFPT permittivity and Born charges with their ground state (10 atoms, 45 k-points, further k-points of its own for the field's response, spin-polarised): 4.3 min on 32 vCPUs (AMD EPYC).", "Together these used 2.7 vCPU-hours."]}}